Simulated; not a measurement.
{"film": "amorphous In–Zn oxide (In:Zn = 1:2)", "defect": "one H in an oxygen vacancy", "method": "Plane-wave PAW DFT in VASP 6.6.1, with the potentials In_d, Ga_d_GW, Zn, O and H, at 450 eV, in a periodic amorphous cell of about 72 metal atoms, made self-consistent at the one k-point (¼, ¼, ¼). Each run begins with a rough one in PBEsol, which in a charged cell gives a BRMIX warning, as it starts from neutral atoms. Every run is a single point at a structure that r²SCAN relaxed in our DFT code, in a cell that a learned potential had quenched. A defect's structure is a minimum from a search about one site. It needn't be the lowest there, nor its charge the stable one. The cell has one defect for about 100 O, and a uniform background cancels any charge. Its O are matched to the perfect film's by the least movement, which also names any vacant site, and a distance from the defect is from the nearest of that site and its H. r²SCAN and LAK are meta-GGAs, and HSE06 is a screened hybrid. A shift is a core electron's binding energy, as XPS sees it, less its element's mean in the perfect cell. An initial-state shift has no hole, and is that of the depth of r²SCAN's 1s level, for the metals too. A shift with the hole comes from the cost in total energy of taking an electron from one atom's O 1s, In 3d, Ga 2p or Zn 2p shell and out of the cell, while the valence electrons relax, without spin, and the atoms and the other core electrons are held. That cost less the 1s level's depth is set against its mean over eight O, or two atoms of that metal, drawn at random from the perfect cell, and the difference is added to the initial-state shift. A defect's cell is aligned with the perfect one on the levels of the half of the atoms that lie furthest from the defect. The atoms described are any hydroxyl's O, the nearest metal to any H on metal and, where electrons are trapped, the nearby metal or pair of metals whose spheres gain most s electrons in r²SCAN. Beside an H, those must also match the metals that hold the electrons in our DFT code. If that leaves no O or no metal, the most changed one is added, which is that within 4 Å whose 1s level the defect moves most, up or down. In, Ga and Zn count as bonded to O within 2.65, 2.35 and 2.5 Å, and to H within 2.45, 2.2 and 2.25, and H to O within 1.3.", "film's_making": "The film is modelled by 7 cubic, periodic and stoichiometric cells of 156 atoms, with no surface and no hydrogen of their own. A learned potential cooled each from a melt, at 10 K/ps from 1,900 to 700 K, at no pressure. 1 more of this film's cells was dropped for beginning to crystallise. r²SCAN relaxed the cells to zero pressure, though a cube keeps a shear stress of about 1 GPa, and aged them: it put a vacancy (neutral, and +2) or a proton at each O, or a hydride beside each metal atom, relaxed, undid that and relaxed again, and kept any form that was over 0.04 eV lower with no O–O or metal–metal bond. A wider search can still find lower ones. A sputtered or ALD film isn't made so, and its structure may differ.", "known_errors": "An initial-state shift can have the wrong sign beside a defect: in our first 450 or so defects, r²SCAN's hole added 0.4 to 1.0 eV at a hydroxyl, and took 0.3 to 1.0 eV from a metal with trapped electrons, 0.2 ± 0.1 from a hydride's metal and 0.1 ± 0.2 from an O beside a vacancy. Beside a charged defect that was alone, with no free carriers, the shifts would be roughly 0.2 eV higher for each positive charge and lower for each negative one, which can be 100% of them, and that isn't added. The few drawn atoms leave the zero of the shifts with a hole unsure by about 0.04 eV, or 8% of a shift of 0.5 eV. In five defects' cells, a cutoff of 600 eV or four k-points moved r²SCAN's shifts by at most 0.01 eV, or 2% of their mean size. Between gases, such shifts were within about 5% of those of PySCF with all electrons, though each metal had only two or three gases. No larger cell was tried, and no second code has repeated a film.", "lab_check": "Against hydroxyls' measured O 1s shifts in eight crystalline hydroxides and oxyhydroxides, r²SCAN's were 14% (0.16 eV) off on average, mostly too small, which passes our bar of 25%. LAK's and HSE06's were 12% off. In amorphous InGaZnO₄, ZnGa₂O₄ and ZnAl₂O₄, seven separations of O 1s from a metal's line, less the same in that metal's own oxide, were 92% (0.23 eV) off in r²SCAN, which misses that bar, though the sources themselves scatter by 0.1 to 0.3 eV. The shifts of metal–metal bonds in GaSe and InSe had the right sign and were 33% too small, but are too few for a test. No shift at a vacancy or a hydride was checked.", "series": "XPS shifts: single H atoms in oxygen vacancies in amorphous In–Zn oxide (In:Zn = 1:2)", "cell": {"name": "cell 7, site 103", "atoms_with_no_defect": "In24 Zn48 O84", "side_Å": 12.44, "film's_density_g/cm³": 6.17}, "charge": "−1", "hydrogen_is": "H on metal", "metals_about_the_vacant_site_in_the_perfect_film": "In3Zn2", "atoms_within_4_Å_of_the_defect_or_described_below,_by_their_numbers_in_this_cell,_xyz_in_Å": "the vacant site: -0.70 0.12 0.25; H 155: 0.00 0.00 0.00; Zn 50: 0.90 -0.98 1.07; In 13: -0.52 1.74 0.93; O 136: -2.14 0.38 1.55; In 17: -0.53 0.46 -2.01; O 109: -0.41 2.42 -1.03; O 135: 1.92 -1.91 -0.24; In 10: -3.47 -0.12 -0.01; O 142: -2.66 0.36 -1.80; O 134: 1.66 2.20 0.76; O 154: 1.54 0.38 -2.43; Zn 39: -1.71 -1.15 2.65; O 133: -0.25 -2.25 1.89; Zn 42: 1.83 2.03 -1.27; O 126: -2.78 -2.21 -0.37; O 143: 2.23 -0.18 2.26; O 118: -0.38 1.94 2.93; O 74: -0.86 -1.40 -2.92; Zn 61: 2.64 -1.24 -1.95; Zn 71: -1.75 -3.25 1.04; O 87: -3.63 2.22 0.55; Zn 52: 1.39 1.35 3.15; Zn 51: -3.32 1.78 2.41; In 11: 3.55 1.06 1.14; Zn 43: -3.86 -2.17 3.12", "about_this_form": ["A wider search in r²SCAN has since found a lower form at this site and charge.", "In r²SCAN this form's highest filled level lies over the conduction edge or within 0.3 eV of it, so in a larger cell the band may take its electrons.", "Its H is bonded as at charge +1, and metals nearby trap the two further electrons. Except in Ga-rich films with no In, such forms nearly always lie over their site's form at +1 in HSE06, even with the Fermi level at the conduction edge."], "atoms": [{"line": "O 1s of atom 109", "is": "the most changed O within 4 Å", "neighbours_(and_how_many_O_each_metal_has)": "Zn at 1.95 Å (4 O), In at 2.08 Å (4 O), In at 2.19 Å (5 O), Zn at 2.29 Å (5 O)", "from_the_defect_Å": 2.65, "in_the_perfect_film": "Zn at 1.93 Å (4 O), In at 2.13 Å (6 O), Zn at 2.15 Å (5 O), In at 2.23 Å (6 O)", "moved_from_there_Å": 0.23, "initial-state_shift_in_r²SCAN_eV": 0.59, "of_which_the_change_from_the_perfect_film_eV": 0.62, "shift_with_the_hole_eV": {"r²SCAN": 0.43, "LAK": 0.44, "HSE06": 0.49}}, {"line": "Zn 2p of atom 50", "is": "the nearest metal to an H on metal", "neighbours": "O at 1.90, 1.91 and 1.96 Å; H at 1.71 Å; nearest metal Zn at 2.88 Å", "from_the_defect_Å": 1.71, "in_the_perfect_film": "O at 1.89, 1.95, 2.01 and 2.03 Å; nearest metal Zn at 2.53 Å", "moved_from_there_Å": 0.19, "initial-state_shift_in_r²SCAN_eV": 0.65, "of_which_the_change_from_the_perfect_film_eV": 0.6, "shift_with_the_hole_eV": {"r²SCAN": 0.28, "LAK": 0.23, "HSE06": 0.27}}, {"line": "Zn 2p of atom 43", "is": "a metal with a share of the trapped electrons", "neighbours": "O at 2.03, 2.09 and 2.11 Å; nearest metal Zn at 2.42 Å", "from_the_defect_Å": 4.84, "in_the_perfect_film": "O at 1.98, 2.02, 2.02 and 2.04 Å; nearest metal In at 2.91 Å", "moved_from_there_Å": 0.13, "s_electrons_gained_in_r²SCAN": 0.11, "initial-state_shift_in_r²SCAN_eV": 0.79, "of_which_the_change_from_the_perfect_film_eV": 0.36, "shift_with_the_hole_eV": {"r²SCAN": 0.08, "LAK": 0.05, "HSE06": -0.02}}, {"line": "Zn 2p of atom 39", "is": "a metal with a share of the trapped electrons", "neighbours": "O at 1.94, 1.98 and 2.02 Å; nearest metal Zn at 2.42 Å", "from_the_defect_Å": 2.9, "in_the_perfect_film": "O at 1.95, 1.95, 1.99, 1.99 and 2.46 Å; nearest metal Zn at 2.53 Å", "moved_from_there_Å": 0.84, "s_electrons_gained_in_r²SCAN": 0.1, "initial-state_shift_in_r²SCAN_eV": 0.77, "of_which_the_change_from_the_perfect_film_eV": 0.79, "shift_with_the_hole_eV": {"r²SCAN": -0.06, "LAK": -0.15, "HSE06": -0.16}}], "other_atoms_within_4_Å": {"columns": "the atom (and its neighbours), its distance from the defect in Å, its initial-state shift in r²SCAN, and the change in that from the perfect film, in eV", "rows": ["In 13 (4 O and 1 H, was 6 O) 1.77 0.89 0.99", "O 136 (In2Zn2, was InZn3) 1.95 0.46 0.00", "In 17 (5 O and 1 H, was 6 O) 2.13 0.23 0.59", "O 135 (InZn3) 2.72 0.07 -0.01", "In 10 (5 O, was 6 O) 2.79 0.31 0.15", "O 142 (In2Zn) 2.84 -0.01 0.40", "O 134 (In3Zn, was In3Zn2) 2.86 0.08 0.13", "O 154 (InZn3) 2.90 0.39 0.32", "O 133 (Zn4) 2.92 0.22 0.04", "Zn 42 (5 O) 3.01 -0.27 0.23", "O 126 (InZn3) 3.18 0.41 0.17", "O 143 (InZn3) 3.18 0.19 0.12", "O 118 (In2Zn, was In2Zn2) 3.26 -0.27 -0.18", "O 74 (In2Zn2) 3.35 0.23 0.27", "Zn 61 (4 O) 3.51 -0.05 0.14", "Zn 71 (4 O) 3.62 0.40 0.34", "O 87 (In2Zn2) 3.62 -0.32 -0.35", "Zn 52 (4 O, was 5 O) 3.70 -0.04 0.04", "Zn 51 (4 O) 3.78 0.22 0.20", "In 11 (6 O) 3.88 0.01 0.07"]}, "initial-state_shifts_in_r²SCAN_of_the_cell's_83_O": {"mean_change_from_the_perfect_film_of_the_12_within_4_Å_eV": 0.13, "greatest_eV": {"here": 0.59, "at_the_same_sites_in_the_perfect_film": 0.58}, "number_over_+0.8_eV": {"here": 0, "at_the_same_sites_in_the_perfect_film": 0}}, "rough_addition_to_the_shifts_beside_the_defect_if_it_were_alone,_with_no_background_or_free_carriers,_as_a_point_charge_in_the_film's_calculated_static_permittivity_eV": -0.2, "mean_seconds_for_one_hole_on_16_vCPUs,_with_the_last_two_starting_from_r²SCAN's_orbitals": {"the start in PBEsol": 191, "r²SCAN": 317, "LAK": 356, "HSE06": 1974}, "run_times": ["r²SCAN ground state, with core levels and field gradients, in VASP, 2 runs (156 atoms): 347 to 590 s each on 16 vCPUs (AMD EPYC).", "single points with a core hole in r²SCAN, then LAK, then HSE06, in VASP, 4 runs (156 atoms): 2,125 to 3,833 s each on 16 vCPUs (AMD EPYC, Intel Xeon).", "LAK ground state, with core levels and field gradients, in VASP (156 atoms): 775 s on 16 vCPUs (AMD EPYC).", "HSE06 ground state, with core levels and field gradients, in VASP (156 atoms): 1,995 s on 16 vCPUs (Intel Xeon)."]}